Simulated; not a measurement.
{"layers_of": "NH2", "formula": "H2N", "series": "Only the coverage changes.", "face": "C49-TiSi₂(021)", "about": "Part of a network of reactions for the thermal atomic layer deposition of TiSi2 on itself. The slab was cut from the crystal at rev-vdW-DF2's lattice (a = 3.537, b = 13.585, c = 3.572 Å), and is 8.6 Å thick, with its lowest 56% of atoms held and Si outermost. In rev-vdW-DF2 it had the lowest surface energy, by only 0.1%, of 34 endings of 9 low-index faces that aren't polar, each in its smallest cell, at chemical potentials midway between those of the film's equilibria with its two neighbouring solids. In rev-vdW-DF2's tests of this slab with Cl, CO and an adatom, a finer k-mesh than the energies' moved an energy of adsorption by up to 0.010 eV (0.7%), a wider cell (where the site was the same) by 0.01 eV (0.8%), and more held layers by 0.04 eV (3.3%), where the percentages are of those energies' mean size. By rev-vdW-DF2's static energies this ending would take up more Si even at the film's Si-poor limit, so a lone fragment here binds to a face that would probably be partly covered. The solid TiSi2 of a cycle's reactions is the usual form, against which this one's static energy is -0.015 eV an atom in rev-vdW-DF2. The film is taken to be this form of the crystal, though it may grow in another, or be amorphous.", "method": "Plane-wave PAW DFT in our DFT code. rev-vdW-DF2 made the structures and vibrations, from starts that learned potentials proposed, and r²SCAN+rVV10, optB88-vdW and RPBE are single points on those structures. optB88-vdW is close kin to rev-vdW-DF2, so their agreement shows little. RPBE has no dispersion, so it binds large fragments too weakly, to the slab and to each other. A star marks what is adsorbed. Energies are electronic, with no zero-point energy unless they say so. PET-MAD ran with D3 dispersion. The slab is Ti30Si60, with its lowest 50 atoms held, in a cell of 1.36 nm² by 25 Å, with a dipole correction. Its k-mesh is 2×2 shifted for structures and 3×3 for energies, which are extrapolated from a Gaussian smearing of 0.2 eV. Each energy had a search for lower electronic states. rev-vdW-DF2's also tested for a magnet, and the other methods have spin only where it found one. Each layer is the lowest that was found with every copy whole and touching the slab, and with no atom of the slab over about 1.8 Å from its site. It has to repeat with the cell, so an order that doesn't fit is missed. Copies may not come within bonding distance, of about 1.25 single bonds, except by metal, Si or B atoms, or as bare P. Nothing here tests a layer against breaking up, or against a compound of the film.", "known_errors": ["Against 9 binding energies of H, O and small molecules on Ru, Rh and Ir, derived from measurements, the mean absolute error was 0.33 eV (29% of the mean size) in rev-vdW-DF2, 0.49 (43%) in r²SCAN+rVV10, 0.33 (29%) in optB88-vdW and 0.29 (25%) in RPBE. In rev-vdW-DF2, all of them were too strong. RPBE's error is mostly that of NH₃ and two alkanes, which it binds too weakly or not at all. In rev-vdW-DF2, 7 differences between them of over 0.2 eV (0.61 on average) were 25% off, and 100% had the right sign. So rev-vdW-DF2 missed our pass mark (0.2 eV and 25%, with differences under 50% off and 85% right in sign). Trends between faces are barely tested. No measured case had a halogen, a precursor or a large ligand, or was on Mo or a compound.", "Against the 7 densest layers seen in vacuum on Ru and Rh, the mean absolute error was 0.10 of a layer (17% of the mean size) in rev-vdW-DF2, 0.14 (23%) in r²SCAN+rVV10, 0.10 (17%) in optB88-vdW and 0.08 (14%) in RPBE. Ours end where one more molecule binds by under 30 kT, partly at assumed temperatures, and Cl's and Br's were 56% and 31% too dense in rev-vdW-DF2, though slow sticking may limit the measured ones. Against 2 measured falls of binding with coverage on Ru, the mean absolute error was 0.18 eV (41% of the mean size) in rev-vdW-DF2, 0.15 (34%) in r²SCAN+rVV10, 0.18 (40%) in optB88-vdW and 0.07 (16%) in RPBE. So rev-vdW-DF2 met our pass mark (20% in the layers, and 0.2 eV and 50% in the falls). No measured case was of a large ligand, or on Mo or a compound.", "For 42 random fragments and faces, a search twice as long from another seed differed by 0.010 eV a copy on average over 216 counts (4% of their mean change with coverage), and 0.24 at worst, where no atom of the slab had moved by over 0.8 Å. Where one had, it was 0.037 eV a copy on average over 69 counts (11% of their mean change with coverage), and 0.23 at worst.", "In 54 random cases with no spin in the narrower cells, VASP's r²SCAN+rVV10 gave the changes in a copy's mean energy with coverage within 0.011 eV of this program's on average (2.4% of their mean size), and 0.05 eV at worst."], "search": "At each count the learned potential PET-MAD began 80 to 96 relaxations, of ordered and random arrangements and of changes to the lowest. Another learned potential also ranked the lowest, with short anneals. DFT relaxed up to 4 of each count, and a lower one may exist.", "reaction": "NH3(g) → NH2* + 0.5 H2(g)", "how_to_read": "A further copy's energy is the mean for those added since the row before. Structures have z from the clean slab's highest atom. Distances between copies leave out H. Only the last listed copy vibrates, with everything else still, and it needn't be a typical one.", "clean_face_in_rev-vdW-DF2": {"sides_Å": [[11.71, 0.0], [-1.65, 11.59]], "repeats_of_its_smallest_cell": 5, "work_function_eV": 4.95, "highest_atoms_Å": "Si 8.72 1.95 -2.32; Si 6.04 4.27 -2.32; Si 9.74 11.22 -2.32; Si 0.70 8.90 -2.32; Si 3.37 6.58 -2.32; Si 4.95 11.10 -1.83; Si 3.93 1.83 -1.83; Si 7.62 8.78 -1.83; Si 10.29 6.46 -1.83; Si 1.26 4.14 -1.83; Ti 3.24 9.13 -1.30; Ti 0.57 11.44 -1.30; Ti 5.91 6.81 -1.30; Ti 8.58 4.49 -1.31; Ti 11.25 2.17 -1.31; Ti 6.46 2.05 -1.03; Ti 3.79 4.37 -1.03; Ti 7.48 11.32 -1.03; Ti 10.16 9.00 -1.03; Ti 1.12 6.68 -1.03; Si 4.80 0.13 -0.28; Si 2.12 2.45 -0.28; Si 5.81 9.41 -0.28; Si 8.49 7.08 -0.28; Si -0.55 4.76 -0.28; Si 0.87 9.10 0.00; Si 9.91 11.42 0.00; Si 3.55 6.78 0.00; Si 6.22 4.46 0.00; Si 8.89 2.14 0.00"}, "layers": [{"copies": 1, "per_nm²": 0.7, "each_further_copy_eV": {"rev-vdW-DF2": -1.39, "r²SCAN+rVV10": -1.52, "optB88-vdW": -1.4, "RPBE": -0.89, "range": "0.63 eV, 48% of their mean size (0.13 eV without RPBE)", "signs": "agree"}, "in_rev-vdW-DF2": {"copies_by_their_bonds": {"N to 1 Si and 1 Ti": 1}, "bonds_to_the_slab_Å": {"N–Si": "1.81", "N–Ti": "2.23"}, "mean_bader_charge_e": -0.71, "work_function_eV": 4.58, "largest_move_of_a_slab_atom_Å": 0.26, "the_last_copy's_wavenumbers_cm-1": "170 301 539 550 741 810 1490 3344 3432", "structure_Å": "N 5.55 0.99 0.78; H 6.23 0.49 1.36; H 4.96 1.59 1.37"}}, {"copies": 5, "per_nm²": 3.7, "each_further_copy_eV": {"rev-vdW-DF2": -0.96, "r²SCAN+rVV10": -1.04, "optB88-vdW": -0.97, "RPBE": -0.45, "range": "0.59 eV, 69% of their mean size (0.08 eV without RPBE)", "signs": "agree"}, "mean_of_all_copies_eV": {"rev-vdW-DF2": -1.05, "r²SCAN+rVV10": -1.13, "optB88-vdW": -1.06, "RPBE": -0.53}, "in_rev-vdW-DF2": {"copies_by_their_bonds": {"N to 1 Si and 1 Ti": 5}, "bonds_to_the_slab_Å": {"N–Si": "1.83", "N–Ti": "2.26"}, "to_the_nearest_other_copy_Å": "3.54", "mean_bader_charge_e": -0.75, "work_function_eV": 3.17, "largest_move_of_a_slab_atom_Å": 0.31, "the_last_copy's_wavenumbers_cm-1": "233 270 397 518 634 707 1514 3398 3466", "structure_Å": "N 5.52 0.95 0.78; H 4.96 1.54 1.40; H 6.19 0.47 1.38; N 0.18 5.59 0.79; H -0.39 6.17 1.41; H 0.85 5.10 1.38; N 2.85 3.27 0.79; H 2.28 3.85 1.40; H 3.52 2.78 1.38; N 6.54 10.22 0.79; H 5.98 10.81 1.41; H 7.22 9.74 1.38; N 9.22 7.90 0.79; H 8.65 8.49 1.41; H 9.89 7.42 1.38"}}, {"copies": 7, "per_nm²": 5.2, "each_further_copy_eV": {"rev-vdW-DF2": -0.48, "r²SCAN+rVV10": -0.51, "optB88-vdW": -0.53, "RPBE": -0.17, "range": "0.36 eV, 85% of their mean size (0.05 eV without RPBE)", "signs": "agree"}, "mean_of_all_copies_eV": {"rev-vdW-DF2": -0.88, "r²SCAN+rVV10": -0.95, "optB88-vdW": -0.91, "RPBE": -0.43}, "in_rev-vdW-DF2": {"copies_by_their_bonds": {"N to 1 Si and 1 Ti": 5, "N to 1 Si": 2}, "bonds_to_the_slab_Å": {"N–Si": "1.77 to 1.84", "N–Ti": "2.26 to 2.27"}, "to_the_nearest_other_copy_Å": "3.50 to 3.82", "mean_bader_charge_e": -0.75, "work_function_eV": 3.14, "largest_move_of_a_slab_atom_Å": 0.32, "the_last_copy_is_bonded": "N to 1 Si", "the_last_copy's_wavenumbers_cm-1": "104 108 248 447 580 762 1488 3381 3485", "structure_Å": "N 5.51 1.00 0.78; H 4.97 1.60 1.41; H 6.23 0.55 1.36; N 0.17 5.63 0.79; H -0.39 6.23 1.40; H 0.85 5.16 1.38; N 2.87 3.28 0.79; H 2.30 3.90 1.36; H 3.52 2.82 1.42; N 6.51 10.22 0.80; H 5.93 10.80 1.40; H 7.16 9.72 1.42; N 9.24 7.93 0.79; H 8.69 8.58 1.34; H 9.88 7.47 1.43; N 0.95 9.20 1.90; H 1.85 8.96 2.32; H 0.59 10.07 2.31; N 6.31 4.55 1.90; H 7.22 4.31 2.30; H 5.95 5.41 2.32"}}, {"copies": 10, "per_nm²": 7.4, "each_further_copy_eV": {"rev-vdW-DF2": -0.38, "r²SCAN+rVV10": -0.39, "optB88-vdW": -0.43, "RPBE": -0.05, "range": "0.38 eV, 122% of their mean size (0.05 eV without RPBE)", "signs": "agree"}, "mean_of_all_copies_eV": {"rev-vdW-DF2": -0.73, "r²SCAN+rVV10": -0.79, "optB88-vdW": -0.76, "RPBE": -0.32}, "in_rev-vdW-DF2": {"copies_by_their_bonds": {"N to 1 Si and 1 Ti": 5, "N to 1 Si": 5}, "bonds_to_the_slab_Å": {"N–Si": "1.78 to 1.84", "N–Ti": "2.29"}, "to_the_nearest_other_copy_Å": "3.54", "mean_bader_charge_e": -0.76, "work_function_eV": 3.23, "largest_move_of_a_slab_atom_Å": 0.3, "the_last_copy_is_bonded": "N to 1 Si", "the_last_copy's_wavenumbers_cm-1": "108 137 286 509 576 771 1498 3350 3451", "structure_Å": "N 6.54 10.24 0.79; H 7.26 9.79 1.37; H 5.98 10.81 1.42; N 0.18 5.60 0.79; H 0.89 5.15 1.37; H -0.39 6.17 1.42; N 5.52 0.97 0.79; H 6.23 0.52 1.37; H 4.95 1.54 1.42; N 9.22 7.92 0.79; H 9.93 7.47 1.37; H 8.65 8.49 1.42; N 2.85 3.29 0.79; H 3.56 2.84 1.37; H 2.28 3.86 1.42; N 6.32 4.59 1.92; H 6.92 3.88 2.36; H 6.57 5.51 2.27; N 10.01 11.54 1.92; H 10.62 10.84 2.36; H 10.26 12.47 2.27; N 3.65 6.90 1.92; H 4.25 6.20 2.36; H 3.89 7.83 2.27; N 8.99 2.27 1.92; H 9.59 1.56 2.36; H 9.24 3.20 2.27; N 0.98 9.22 1.92; H 1.57 8.52 2.36; H 1.23 10.15 2.27"}}, {"copies": 12, "per_nm²": 8.8, "mean_of_all_copies_eV": {"rev-vdW-DF2": -0.65, "r²SCAN+rVV10": -0.71, "optB88-vdW": -0.69, "RPBE": -0.19}, "in_rev-vdW-DF2": {"copies_by_their_bonds": {"N to 1 Si and 1 Ti": 7, "N to 1 Si": 5}, "bonds_to_the_slab_Å": {"N–Si": "1.78 to 1.85", "N–Ti": "2.23 to 2.41"}, "to_the_nearest_other_copy_Å": "2.77 to 3.49", "mean_bader_charge_e": -0.77, "work_function_eV": 2.79, "largest_move_of_a_slab_atom_Å": 1.47, "the_last_copy_is_bonded": "N to 1 Si and 1 Ti", "the_last_copy's_wavenumbers_cm-1": "250 343 507 510 763 817 1507 3303 3401", "structure_Å": "N 8.16 4.71 2.47; H 7.69 5.20 3.23; H 9.15 4.92 2.48; N 2.68 3.32 0.77; H 3.21 2.81 1.49; H 1.88 3.76 1.25; N 6.60 10.33 0.79; H 6.07 11.01 1.34; H 7.27 9.87 1.41; N 1.98 6.49 0.95; H 1.69 7.25 1.59; H 1.93 5.58 1.40; N -0.19 4.47 1.40; H -0.18 5.33 1.95; H -0.72 3.73 1.88; N 9.30 7.89 0.77; H 10.01 7.38 1.30; H 8.76 8.47 1.42; N 10.18 11.66 1.85; H 9.91 12.60 2.18; H 11.14 11.47 2.14; N 1.14 9.16 1.87; H 0.32 9.38 2.43; H 1.95 9.67 2.23; N 6.10 3.42 1.00; H 5.15 3.78 1.16; H 6.32 2.82 1.81; N 5.42 0.69 0.87; H 4.81 1.25 1.47; H 5.92 0.04 1.48; N 9.42 2.14 1.90; H 9.50 1.20 2.30; H 8.86 2.75 2.51; N 6.27 6.18 1.04; H 5.38 6.00 1.51; H 6.73 6.94 1.56"}}, {"copies": 15, "per_nm²": 11.1, "mean_of_all_copies_eV": {"rev-vdW-DF2": -0.65, "r²SCAN+rVV10": -0.71, "optB88-vdW": -0.7, "RPBE": -0.16}, "in_rev-vdW-DF2": {"copies_by_their_bonds": {"N to 1 Si and 1 Ti": 7, "N to 1 Si": 6, "N to 1 Si and 2 Ti": 1, "N to 2 Si": 1}, "bonds_to_the_slab_Å": {"N–Si": "1.79 to 2.00", "N–Ti": "2.24 to 2.55"}, "to_the_nearest_other_copy_Å": "2.70 to 3.27", "mean_bader_charge_e": -0.78, "work_function_eV": 2.27, "largest_move_of_a_slab_atom_Å": 1.69, "the_last_copy_is_bonded": "N to 1 Si and 1 Ti", "the_last_copy's_wavenumbers_cm-1": "222 302 458 535 827 851 1494 3232 3362", "structure_Å": "N 4.34 7.77 2.15; H 4.02 7.47 3.08; H 5.05 8.50 2.27; N 9.00 2.15 1.89; H 8.67 3.01 2.36; H 8.69 1.32 2.40; N 9.23 7.66 0.84; H 9.95 7.07 1.26; H 8.68 8.10 1.59; N 6.13 2.91 0.94; H 5.17 2.91 1.29; H 6.71 2.40 1.61; N -0.01 1.66 0.97; H 0.51 2.44 1.38; H -0.88 1.62 1.54; N 5.38 5.48 0.51; H 5.31 6.32 1.12; H 4.62 4.89 0.90; N 1.80 9.16 1.80; H 2.27 10.08 1.99; H 1.30 8.81 2.63; N 7.58 4.88 2.27; H 6.89 5.01 3.02; H 8.28 5.61 2.33; N 2.10 6.58 1.02; H 1.50 6.51 1.85; H 2.67 5.73 1.02; N 1.76 0.24 2.44; H 2.26 -0.57 2.80; H 1.15 0.60 3.18; N 2.76 3.37 0.73; H 3.18 2.80 1.48; H 1.97 3.88 1.16; N -0.31 4.66 1.44; H -0.20 5.56 1.90; H -1.02 4.13 1.95; N 6.49 10.22 0.78; H 7.09 9.69 1.41; H 5.85 10.80 1.33; N 4.75 0.16 1.44; H 5.60 0.59 1.81; H 3.93 0.64 1.85; N 9.73 10.47 0.92; H 9.84 9.93 1.79; H 8.80 10.93 0.99"}}, {"copies": 16, "per_nm²": 11.8, "mean_of_all_copies_eV": {"rev-vdW-DF2": -0.58, "r²SCAN+rVV10": -0.65, "optB88-vdW": -0.63, "RPBE": -0.08}, "in_rev-vdW-DF2": {"copies_by_their_bonds": {"N to 1 Si": 7, "N to 1 Si and 1 Ti": 6, "N to 2 Si": 1, "H to 1 Ti; N to 1 Si and 2 Ti": 1, "N to 1 Si and 2 Ti": 1}, "bonds_to_the_slab_Å": {"H–Ti": "2.10", "N–Si": "1.76 to 2.01", "N–Ti": "2.16 to 2.58"}, "to_the_nearest_other_copy_Å": "2.62 to 3.29", "mean_bader_charge_e": -0.78, "work_function_eV": 2.47, "largest_move_of_a_slab_atom_Å": 1.74, "the_last_copy_is_bonded": "N to 1 Si and 1 Ti", "the_last_copy's_wavenumbers_cm-1": "270 359 534 573 746 832 1543 3204 3400", "structure_Å": "N 7.06 5.13 2.25; H 6.73 4.79 3.15; H 7.53 6.05 2.31; N 2.17 6.53 0.99; H 1.60 7.05 1.67; H 2.37 5.63 1.42; N 2.82 3.32 0.75; H 3.27 2.70 1.44; H 2.04 3.78 1.25; N 8.61 7.41 1.27; H 9.47 7.02 1.65; H 8.68 8.43 1.35; N 6.47 10.24 0.77; H 6.98 9.71 1.49; H 5.86 10.92 1.23; N 8.69 2.69 1.82; H 9.56 3.06 2.21; H 8.26 2.06 2.51; N 5.23 0.22 1.35; H 4.48 0.68 1.89; H 5.34 -0.70 1.80; N 1.47 9.57 2.06; H 2.25 8.97 2.38; H 1.78 10.51 2.29; N -0.42 4.72 1.51; H 0.23 5.42 1.89; H -1.29 4.81 2.04; N -0.21 8.24 0.56; H -0.35 8.36 1.57; H -0.30 7.20 0.41; N 9.74 10.42 0.95; H 8.80 10.84 1.01; H 9.88 9.94 1.85; N 1.62 0.36 2.51; H 1.01 0.91 3.11; H 1.89 -0.49 3.00; N -0.13 1.62 0.94; H 0.26 2.45 1.43; H -0.98 1.38 1.46; N 4.11 8.10 2.25; H 4.35 7.38 2.93; H 4.83 8.83 2.29; N 4.76 6.03 0.45; H 5.58 6.00 1.09; H 4.21 5.22 0.81; N 6.14 2.90 0.94; H 5.24 3.37 1.09; H 6.13 2.02 1.49"}}, {"copies": 17, "per_nm²": 12.5, "mean_of_all_copies_eV": {"rev-vdW-DF2": -0.51, "r²SCAN+rVV10": -0.56, "optB88-vdW": -0.56, "RPBE": 0.02}, "in_rev-vdW-DF2": {"copies_by_their_bonds": {"N to 1 Si and 1 Ti": 8, "N to 1 Si": 7, "N to 2 Si": 1, "N to 1 Si and 2 Ti": 1}, "bonds_to_the_slab_Å": {"N–Si": "1.79 to 1.96", "N–Ti": "2.20 to 2.62"}, "to_the_nearest_other_copy_Å": "2.63 to 3.00", "mean_bader_charge_e": -0.78, "work_function_eV": 2.27, "largest_move_of_a_slab_atom_Å": 1.74, "the_last_copy_is_bonded": "N to 1 Si and 1 Ti", "the_last_copy's_wavenumbers_cm-1": "322 375 510 645 876 898 1508 3255 3323", "structure_Å": "N 7.81 8.04 1.68; H 8.55 7.87 2.37; H 6.92 7.74 2.10; N 7.15 4.76 2.35; H 7.17 5.75 2.62; H 6.53 4.29 3.02; N 2.72 3.39 0.73; H 3.16 2.91 1.52; H 1.89 3.90 1.11; N 1.10 -0.52 2.36; H 0.46 -0.24 3.10; H 2.05 -0.27 2.66; N 1.91 9.27 1.80; H 1.35 8.99 2.62; H 2.38 10.19 1.98; N 6.01 2.77 0.89; H 5.03 2.69 1.18; H 6.60 2.28 1.57; N 5.04 5.28 0.54; H 5.19 6.31 0.70; H 4.53 5.06 1.41; N 4.38 7.84 2.19; H 4.03 7.54 3.10; H 5.03 8.62 2.34; N 9.01 10.86 0.71; H 8.49 11.28 1.50; H 8.96 9.85 0.94; N 4.71 0.18 1.46; H 5.61 0.50 1.84; H 4.00 0.84 1.78; N 6.29 10.29 0.77; H 6.88 9.79 1.45; H 5.57 10.87 1.23; N 2.12 6.67 1.03; H 1.59 6.56 1.91; H 2.66 5.80 0.94; N 8.98 2.21 1.93; H 8.67 3.06 2.41; H 8.64 1.39 2.44; N -0.05 4.52 1.40; H 0.04 5.38 1.94; H -0.73 3.92 1.89; N -0.47 8.50 0.71; H -0.75 8.98 1.59; H -0.35 7.50 0.92; N -0.05 1.69 0.94; H 0.63 2.33 1.36; H -0.90 1.77 1.54; N 9.13 5.85 0.68; H 10.10 6.16 0.82; H 8.83 5.42 1.57"}}, {"copies": 20, "per_nm²": 14.7, "mean_of_all_copies_eV": {"rev-vdW-DF2": -0.33, "r²SCAN+rVV10": -0.38, "optB88-vdW": -0.38, "RPBE": 0.23}, "in_rev-vdW-DF2": {"copies_by_their_bonds": {"N to 1 Si and 1 Ti": 10, "N to 1 Si": 9, "H to 1 Ti; N to 1 Si and 2 Ti": 1}, "bonds_to_the_slab_Å": {"H–Ti": "2.05", "N–Si": "1.78 to 1.89", "N–Ti": "2.17 to 2.55"}, "to_the_nearest_other_copy_Å": "2.52 to 2.84", "mean_bader_charge_e": -0.77, "work_function_eV": 2.27, "largest_move_of_a_slab_atom_Å": 1.49, "the_last_copy_is_bonded": "N to 1 Si and 1 Ti", "the_last_copy's_wavenumbers_cm-1": "336 380 557 589 841 903 1515 3355 3416", "structure_Å": "N 9.25 2.96 2.00; H 9.68 3.82 2.33; H 9.54 2.20 2.63; N 1.20 3.55 1.73; H 1.85 3.30 2.49; H 0.25 3.39 2.06; N -1.95 12.24 2.10; H -1.64 13.17 2.40; H -1.48 11.56 2.70; N 2.55 1.42 0.72; H 3.54 1.57 0.92; H 2.12 1.10 1.60; N 9.08 10.25 0.54; H 9.04 10.09 1.56; H 8.09 9.99 0.27; N 8.57 0.82 0.65; H 9.10 0.49 1.47; H 7.58 0.79 0.92; N -0.11 5.65 0.62; H -0.73 6.31 1.09; H 0.46 5.14 1.31; N 8.74 5.44 0.63; H 9.61 5.10 1.03; H 8.02 5.17 1.32; N 4.01 4.11 1.14; H 3.52 4.76 1.76; H 3.93 3.19 1.58; N 5.75 9.89 1.37; H 6.51 10.42 1.79; H 5.35 9.25 2.07; N 6.34 2.93 0.86; H 5.71 2.29 1.39; H 7.24 2.92 1.37; N -0.19 8.61 0.83; H -0.69 8.26 1.67; H 0.59 7.96 0.68; N 2.34 6.52 0.82; H 1.84 6.69 1.70; H 2.31 5.50 0.73; N 0.67 10.47 2.49; H 0.93 11.32 3.00; H 0.52 9.70 3.14; N 9.45 7.42 2.35; H 9.05 6.72 2.98; H 9.29 8.32 2.79; N 5.07 0.33 1.30; H 5.99 -0.05 1.57; H 4.39 -0.20 1.85; N 7.05 7.34 0.91; H 6.88 6.70 1.71; H 6.80 8.28 1.26; N 6.37 5.04 2.52; H 6.79 4.24 3.01; H 5.67 5.47 3.13; N 4.31 7.18 2.62; H 3.66 7.67 3.24; H 5.25 7.35 2.96; N 3.14 8.91 0.79; H 2.24 8.89 1.27; H 3.67 9.67 1.23"}}, {"copies": 22, "per_nm²": 16.2, "mean_of_all_copies_eV": {"rev-vdW-DF2": -0.2, "r²SCAN+rVV10": -0.25, "optB88-vdW": -0.26, "RPBE": 0.38}, "in_rev-vdW-DF2": {"copies_by_their_bonds": {"N to 1 Si and 1 Ti": 10, "N to 1 Si": 9, "H to 1 Ti; N to 1 Si and 2 Ti": 2, "N to 2 Si": 1}, "bonds_to_the_slab_Å": {"H–Ti": "1.97 to 2.07", "N–Si": "1.77 to 1.93", "N–Ti": "2.19 to 2.57"}, "to_the_nearest_other_copy_Å": "2.47 to 2.77", "mean_bader_charge_e": -0.78, "work_function_eV": 2.08, "largest_move_of_a_slab_atom_Å": 1.57, "the_last_copy_is_bonded": "N to 1 Si and 1 Ti", "the_last_copy's_wavenumbers_cm-1": "294 345 534 632 802 1014 1464 3092 3392", "structure_Å": "N 4.17 10.79 1.81; H 4.12 9.86 2.21; H 4.01 11.45 2.58; N 3.88 8.16 0.68; H 3.14 8.38 1.38; H 4.75 8.55 1.06; N 6.76 7.01 0.66; H 6.66 6.19 1.29; H 6.31 7.77 1.18; N 8.93 7.72 2.39; H 8.39 8.45 2.87; H 8.83 6.88 2.97; N 4.20 6.26 2.57; H 3.60 6.93 3.06; H 5.16 6.38 2.91; N 6.09 1.87 1.32; H 5.31 1.40 1.75; H 6.92 1.69 1.88; N 11.29 0.98 1.95; H 11.89 1.72 2.36; H 10.79 0.49 2.70; N 0.01 11.34 2.71; H -0.54 11.53 3.54; H 0.61 10.54 2.89; N 1.63 8.98 2.05; H 0.95 8.61 2.72; H 2.18 9.71 2.51; N 8.94 5.65 0.67; H 9.87 5.45 1.08; H 8.31 5.26 1.38; N -0.29 8.03 0.57; H -0.65 7.98 1.54; H -0.36 7.03 0.25; N 3.69 0.51 0.64; H 3.85 1.51 0.45; H 3.29 0.37 1.58; N 9.48 3.02 2.17; H 10.02 3.85 2.45; H 9.26 2.47 3.01; N 6.50 4.51 2.41; H 5.89 4.56 3.23; H 7.40 4.11 2.70; N 2.16 6.21 0.78; H 1.78 6.79 1.54; H 1.87 5.25 0.94; N 7.45 3.58 0.16; H 8.19 3.43 0.87; H 7.30 4.60 -0.03; N 4.07 3.73 1.47; H 3.89 4.44 2.22; H 3.65 2.85 1.74; N -0.27 4.86 1.30; H 0.16 5.69 1.69; H 0.16 4.03 1.72; N 1.60 2.69 1.58; H 2.03 1.93 2.14; H 2.02 3.56 1.92; N 8.92 0.78 0.86; H 8.72 0.28 1.73; H 8.01 1.11 0.49; N 9.64 10.08 1.00; H 9.71 9.40 1.77; H 8.69 10.48 1.06; N 6.53 9.89 0.57; H 5.90 10.38 1.24; H 7.24 9.33 1.05"}}], "denser_layers": "With 23 copies PET-MAD's relaxations left no such layer: two copies came within bonding distance (18 starts); one of the slab's atoms left its site (14 starts). DFT didn't try that count. So the last row is where the search ended, and a real layer may saturate before or after it.", "unevenness": "In rev-vdW-DF2 these counts lie above patches of a thinner and a denser layer: 12 (0.55 eV a cell). Either the copies gather into islands, or the denser layer rebuilds the face, or the cell or the search missed a lower arrangement.", "whether_the_methods_agree_on_further_copies": {"margin_eV": 0.05, "on_each_member's_sign": {"agree": 3, "disagree": 0, "too_close_to_tell": 1}, "on_each_pair's_order": {"agree": 6, "disagree": 0}}, "doubts": ["Some of these results are doubtful; see the notes after them."], "notes_on_the_results": {"doubts": ["With 12, 15, 16, 17, 20, 22 in the cell, atoms of the slab move by up to 1.7 Å, which the listed structures don't show. So those energies include a lifting of atoms or a rebuilding of the face, which wasn't searched for itself. They can lie several eV a cell above the lowest, so no further copy's energy is listed between such a row and the next."]}, "run_times": ["a search for a fragment's layers with the learned potential PET-MAD (165 atoms): 7,892 s on 16 vCPUs (AMD EPYC).", "anneals by molecular dynamics, and relaxations with a learned potential, and not DFT, 10 runs (93 to 156 atoms): 75 to 118 s each on one shared H100.", "relaxations with a learned potential, and not DFT, 10 runs (93 to 156 atoms): 1 to 3 s each on one shared H100.", "rev-vdW-DF2 relaxation of a slab in our DFT code, 40 runs (90 to 156 atoms): 49 to 878 s each on 16 vCPUs (AMD EPYC, Intel Xeon).", "rev-vdW-DF2 single point on a slab in our DFT code, with a search for lower electronic states, 12 runs (90 to 156 atoms): 31 to 1,072 s each on 16 vCPUs (AMD EPYC, Intel Xeon).", "r²SCAN+rVV10 single point on a slab in our DFT code, with a search for lower electronic states, 11 runs (90 to 156 atoms): 119 to 593 s each on 16 vCPUs (AMD EPYC, Intel Xeon).", "optB88-vdW single point on a slab in our DFT code, with a search for lower electronic states, 11 runs (90 to 156 atoms): 33 to 243 s each on 16 vCPUs (AMD EPYC, Intel Xeon).", "RPBE single point on a slab in our DFT code, with a search for lower electronic states, 11 runs (90 to 156 atoms): 30 to 72 s each on 16 vCPUs (AMD EPYC, Intel Xeon).", "rev-vdW-DF2 force constants of an adsorbate by finite differences in our DFT code, 10 runs (93 to 156 atoms): 244 to 1,269 s each on 16 vCPUs (AMD EPYC, Intel Xeon)."]}